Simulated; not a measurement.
{"formula": "Y2Pt2O7", "space_group": "Fd-3m", "property": "orbital make-up of the electronic states", "method": {"name": "r²SCAN, with Löwdin's projections of the states", "program": "our DFT code", "known_error": "In our tests on 61 crystals, our DFT code and VASP agreed within 0.05 eV on a centre and 1 point on a share nine times in ten, but another choice of orbitals often changes a share by 10 to 60% of itself, and typically moves a centre by 0.1 eV, or by 0.3 for an early metal's d and 0.7 for a metal's p."}, "notes": ["Our DFT code projects the states on free atoms' orbitals, made orthogonal by Löwdin's method, and our own script averages over energy, so counts and shares are approximate.", "A shell's centre is the mean energy of the middle 80% of its filled states, over all its element's atoms, and its marks are the means around their 10% and 90% points. Its count includes its share of the bonds, so a formally empty shell has one too.", "What a shell has below the lowest energy that is counted, as in the 2s bands of N, O and F, is left out, so its count can be short.", "Energies are from the valence-band top, and states are counted down to −12 eV. A shell may have gaps between its marks, so its centre is a mean and needn't be a level. Weight in a distant band can pull a mark far out, and the centre too.", "The shares of the highest filled and the lowest empty state are means over any states that are degenerate with them. Those within 0.3 eV can differ, since a flatter band nearby can outweigh that state.", "The rest of the states lies in shells that aren't named, such as most elements' outer s, or in no orbital, as between the atoms. Most metals' empty p shells aren't projected on, so their neighbours' counts and shares take in part of that weight.", "The d shell of Y is wide enough to take in part of the neighbours' states, so its weight in the filled states can be too high.", "These states are calculated without spin–orbit coupling, which would split Pt 5d.", "The remaining notes are on the crystal's structure and ground state.", "In our tests on compounds of Rh, Ir, Pd, Pt or Au with oxygen or a halogen, the gap in r²SCAN was typically 30 to 50% narrower than HSE06's, which may itself be too wide."], "structure": {"origin_choice": 2, "cell": {"a": 10.185}, "sites": [["Y", "16c", 0, 0, 0], ["Pt", "16d", 0.5, 0.5, 0.5], ["O", "8a", 0.125, 0.125, 0.125], ["O", "48f", 0.4102, 0.125, 0.125]], "relaxed_in": "r²SCAN", "starting_structure": "a calculated one from the Materials Project"}, "values": {"filled_shells": {"Y 4d": {"electrons_per_atom": 1.1, "centre_eV": -3.78, "lower_mark_eV": -6.2, "upper_mark_eV": -1.4}, "Pt 5d": {"electrons_per_atom": 7.6, "centre_eV": -3.57, "lower_mark_eV": -6.9, "upper_mark_eV": -0.6}, "O 2p": {"electrons_per_atom": 4.9, "centre_eV": -3.55, "lower_mark_eV": -6.5, "upper_mark_eV": -1.1}}, "shares_within_0.3_eV_of_the_valence_band_top_percent": {"Pt 5d": 48, "O 2p": 48, "Y 4d": 2, "the rest": 3}, "shares_within_0.3_eV_of_the_conduction_band_bottom_percent": {"Pt 5d": 52, "O 2p": 27, "Y 4d": 10, "the rest": 11}, "shares_of_the_highest_filled_state_percent": {"O 2p": 52, "Pt 5d": 46, "Y 4d": 1, "the rest": 2}, "shares_of_the_lowest_empty_state_percent": {"Pt 5d": 53, "O 2p": 21, "Y 4d": 13, "the rest": 12}}, "ground_state": {"method": "r²SCAN", "program": "our DFT code", "energy_above_hull_meV_per_atom": 0, "magnetic_order": "none"}, "run_times": {"this_property": ["Our DFT code, r²SCAN single point with density of states (22 atoms, 5×5×5 k-mesh, 10×10×10 k-mesh for the density of states): 14 s on 16 vCPUs (AMD EPYC)."]}}